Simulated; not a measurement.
{"series": "Pd through sheets with no defect", "what_changes": "the sheet", "about": "These values are gathered from the members' own records, and the series may have further members that aren't given here. A pair of members is compared in the methods that have both. The methods disagree on it if two put it in opposite orders, each by more than any stated margin, and it's otherwise too close to tell if one is within that margin. Signs are counted likewise. A percentage is null where the mean size is within the margin. Agreement between methods doesn't show that they're right.", "quantities": [{"quantity": "the barrier for one neutral atom to pass through, from where it lands on the upper face (0 where it falls into the opening; a low one can hide a deep trap, as it leaves out the energy to get away), in eV", "methods_and_checks": ["Plane-wave PAW DFT in our DFT code, on a neutral, free-standing sheet. r²SCAN+rVV10 (in TaS₂ and NbS₂, rev-vdW-DF2) relaxed the minima and paths, which the learned potential PET-MAD-S 1.6 proposed, and the other functionals are single points at its structures. The barriers are unchecked, as we found no measured one for a metal's passage through a known opening. Against related measurements, mostly on supported sheets or bulk crystals, r²SCAN+rVV10 missed two of our marks. Taking a top under the free atom's energy plus 0.3 eV as passable, it gave 4 of 5 reported outcomes (3 of them inferred with DFT's help), but not the only one that was blocked, Au at bilayer silica. For K on graphene it gave a binding 46% (0.46 eV) stronger, and a height just over 7% lower, than those on graphite, against marks of 25% and 7%. It met our marks on 6 bond lengths in graphene's holes (1.2% off on average; 4 are EXAFS fits of N-doped carbon powders) and on adatoms' sites and magnetism (5 of 6 right, but not Co's site). The search can miss a lower path or minimum. A second one, with other random starts and twice the effort, moved 5 of 58 random cases' barriers by over 0.1 eV: one down by 0.4 eV (53%), and four up by 8 to 14%. Another learned potential led DFT to a barrier over 0.1 eV lower in 2 of 27 (by 4 to 5%), and to such a deeper minimum in 1 of 28 (by 7% of its binding). Cells about twice as large moved 10 barriers by 0.05 eV on average (1.5% of their mean, but 45% of the smallest), and their binding energies by up to 7%, though the cases that depend most on the k-mesh weren't among them. In 4 cases VASP, on the same structures, differed by up to 0.02 eV in the barrier (at most 8%) and up to 0.13 eV in the binding energy (29% of that one)."], "members": [{"member": "graphene", "r²SCAN+rVV10": 10.48, "HSE06+rVV10": 11.33, "rev-vdW-DF2": 9.86, "RPBE": 9.72}, {"member": "hexagonal bilayer SiO₂", "note": "From above the atom relaxes as far as it does from below, so no barrier was found on the way in. What holds it back is the depth of its minimum. Another drop stopped further out, at a height of 4.3 Å and 0.8 eV higher in r²SCAN+rVV10, and the hop in from there wasn't climbed.", "r²SCAN+rVV10": 0.0}, {"member": "monolayer 1H-MoSe₂", "r²SCAN+rVV10": 3.34, "HSE06+rVV10": 3.15, "rev-vdW-DF2": 3.31, "RPBE": 3.78}, {"member": "monolayer 1H-MoS₂", "note": "In r²SCAN+rVV10 the cell's moment is 0 μB at the upper landing and 2 at the top, so the barrier assumes that the spin changes freely on the way. The top is a crossing of two electronic states, and not a smooth saddle. Other functionals would put that crossing elsewhere, so their single points there are probably too low.", "r²SCAN+rVV10": 5.62, "HSE06+rVV10": 5.32, "rev-vdW-DF2": 5.55, "RPBE": 5.99}, {"member": "monolayer 1H-MoTe₂", "r²SCAN+rVV10": 1.03, "HSE06+rVV10": 1.05, "rev-vdW-DF2": 0.99, "RPBE": 1.25}, {"member": "monolayer 1H-NbS₂", "rev-vdW-DF2": 2.92, "r²SCAN+rVV10": 3.29, "RPBE": 3.09}, {"member": "monolayer 1H-TaS₂", "rev-vdW-DF2": 3.2, "r²SCAN+rVV10": 3.47, "RPBE": 3.43}, {"member": "monolayer 1H-WSe₂", "r²SCAN+rVV10": 3.8, "HSE06+rVV10": 3.97, "rev-vdW-DF2": 3.73, "RPBE": 4.12}, {"member": "monolayer 1T-HfSe₂", "note": "The finer k-mesh moved r²SCAN+rVV10's barrier from 1.60 to 2.02 eV, so it probably depends on the cell's size too.", "r²SCAN+rVV10": 2.02, "HSE06+rVV10": 2.17, "rev-vdW-DF2": 1.73, "RPBE": 1.85}, {"member": "monolayer 1T-HfS₂", "note": "The finer k-mesh moved r²SCAN+rVV10's barrier from 2.55 to 2.85 eV, so it probably depends on the cell's size too.", "r²SCAN+rVV10": 2.85, "HSE06+rVV10": 2.98, "rev-vdW-DF2": 2.61, "RPBE": 2.74}, {"member": "monolayer 1T-PtSe₂", "HSE06+rVV10": 2.6, "rev-vdW-DF2": 2.14, "RPBE": 2.33}, {"member": "monolayer 1T-PtS₂", "r²SCAN+rVV10": 3.52, "HSE06+rVV10": 3.75, "rev-vdW-DF2": 3.4, "RPBE": 3.71}, {"member": "monolayer 1T-SnS₂", "r²SCAN+rVV10": 2.14, "HSE06+rVV10": 2.08, "rev-vdW-DF2": 2.03, "RPBE": 2.02}, {"member": "monolayer 1T-TiS₂", "rev-vdW-DF2": 2.2, "RPBE": 2.27}, {"member": "monolayer 1T-ZrS₂", "note": "The finer k-mesh moved r²SCAN+rVV10's barrier from 2.42 to 2.72 eV, so it probably depends on the cell's size too.", "r²SCAN+rVV10": 2.72, "HSE06+rVV10": 2.78, "rev-vdW-DF2": 2.49, "RPBE": 2.54}, {"member": "monolayer GaS", "note": "A trap lies on the path, out of which the atom has to climb about 1.1 eV in r²SCAN+rVV10, more than the barrier from above.", "r²SCAN+rVV10": 0.42, "HSE06+rVV10": 0.49, "rev-vdW-DF2": 0.48, "RPBE": 0.73}, {"member": "monolayer InSe", "note": "A trap lies on the path, out of which the atom has to climb about 1.1 eV in r²SCAN+rVV10, more than the barrier from above.", "r²SCAN+rVV10": 0.3, "HSE06+rVV10": 0.29, "rev-vdW-DF2": 0.32, "RPBE": 0.4}, {"member": "monolayer h-BN", "r²SCAN+rVV10": 6.98, "HSE06+rVV10": 7.57, "rev-vdW-DF2": 6.71, "RPBE": 6.47}]}, {"quantity": "the atom's binding energy in the deepest minimum that was found at the opening with the sheet's atoms in their places, from the free atom (positive where it binds), in eV", "methods_and_checks": ["Plane-wave PAW DFT in our DFT code, on a neutral, free-standing sheet. r²SCAN+rVV10 (in TaS₂ and NbS₂, rev-vdW-DF2) relaxed the minima and paths, which the learned potential PET-MAD-S 1.6 proposed, and the other functionals are single points at its structures. The barriers are unchecked, as we found no measured one for a metal's passage through a known opening. Against related measurements, mostly on supported sheets or bulk crystals, r²SCAN+rVV10 missed two of our marks. Taking a top under the free atom's energy plus 0.3 eV as passable, it gave 4 of 5 reported outcomes (3 of them inferred with DFT's help), but not the only one that was blocked, Au at bilayer silica. For K on graphene it gave a binding 46% (0.46 eV) stronger, and a height just over 7% lower, than those on graphite, against marks of 25% and 7%. It met our marks on 6 bond lengths in graphene's holes (1.2% off on average; 4 are EXAFS fits of N-doped carbon powders) and on adatoms' sites and magnetism (5 of 6 right, but not Co's site). The search can miss a lower path or minimum. A second one, with other random starts and twice the effort, moved 5 of 58 random cases' barriers by over 0.1 eV: one down by 0.4 eV (53%), and four up by 8 to 14%. Another learned potential led DFT to a barrier over 0.1 eV lower in 2 of 27 (by 4 to 5%), and to such a deeper minimum in 1 of 28 (by 7% of its binding). Cells about twice as large moved 10 barriers by 0.05 eV on average (1.5% of their mean, but 45% of the smallest), and their binding energies by up to 7%, though the cases that depend most on the k-mesh weren't among them. In 4 cases VASP, on the same structures, differed by up to 0.02 eV in the barrier (at most 8%) and up to 0.13 eV in the binding energy (29% of that one)."], "members": [{"member": "graphene", "r²SCAN+rVV10": 1.52, "HSE06+rVV10": 1.19, "rev-vdW-DF2": 1.3, "RPBE": 0.65}, {"member": "hexagonal bilayer SiO₂", "r²SCAN+rVV10": 1.34, "HSE06+rVV10": 0.87, "rev-vdW-DF2": 0.87, "RPBE": -0.15}, {"member": "monolayer 1H-MoSe₂", "r²SCAN+rVV10": 2.49, "HSE06+rVV10": 2.07, "rev-vdW-DF2": 2.17, "RPBE": 1.39}, {"member": "monolayer 1H-MoS₂", "note": "The top is a crossing of two electronic states, and not a smooth saddle. Other functionals would put that crossing elsewhere, so their single points there are probably too low.", "r²SCAN+rVV10": 2.65, "HSE06+rVV10": 2.15, "rev-vdW-DF2": 2.34, "RPBE": 1.52}, {"member": "monolayer 1H-MoTe₂", "r²SCAN+rVV10": 2.87, "HSE06+rVV10": 2.51, "rev-vdW-DF2": 2.53, "RPBE": 1.76}, {"member": "monolayer 1H-NbS₂", "rev-vdW-DF2": 3.31, "RPBE": 2.45}, {"member": "monolayer 1H-TaS₂", "rev-vdW-DF2": 3.13, "r²SCAN+rVV10": 3.15, "RPBE": 2.3}, {"member": "monolayer 1H-WSe₂", "r²SCAN+rVV10": 2.26, "HSE06+rVV10": 1.88, "rev-vdW-DF2": 1.96, "RPBE": 1.16}, {"member": "monolayer 1T-HfSe₂", "note": "The finer k-mesh moved r²SCAN+rVV10's barrier from 1.60 to 2.02 eV, so it probably depends on the cell's size too.", "r²SCAN+rVV10": 3.61, "HSE06+rVV10": 3.25, "rev-vdW-DF2": 3.37, "RPBE": 2.47}, {"member": "monolayer 1T-HfS₂", "note": "The finer k-mesh moved r²SCAN+rVV10's barrier from 2.55 to 2.85 eV, so it probably depends on the cell's size too.", "r²SCAN+rVV10": 3.67, "HSE06+rVV10": 3.26, "rev-vdW-DF2": 3.41, "RPBE": 2.5}, {"member": "monolayer 1T-PtSe₂", "r²SCAN+rVV10": 2.71, "HSE06+rVV10": 2.2, "rev-vdW-DF2": 2.43, "RPBE": 1.72}, {"member": "monolayer 1T-PtS₂", "r²SCAN+rVV10": 2.71, "HSE06+rVV10": 2.12, "rev-vdW-DF2": 2.44, "RPBE": 1.7}, {"member": "monolayer 1T-SnS₂", "r²SCAN+rVV10": 3.59, "HSE06+rVV10": 3.05, "rev-vdW-DF2": 3.33, "RPBE": 2.38}, {"member": "monolayer 1T-TiS₂", "r²SCAN+rVV10": 3.69, "HSE06+rVV10": 3.12, "rev-vdW-DF2": 3.41, "RPBE": 2.51}, {"member": "monolayer 1T-ZrS₂", "note": "The finer k-mesh moved r²SCAN+rVV10's barrier from 2.42 to 2.72 eV, so it probably depends on the cell's size too.", "r²SCAN+rVV10": 3.95, "HSE06+rVV10": 3.5, "rev-vdW-DF2": 3.68, "RPBE": 2.8}, {"member": "monolayer GaS", "r²SCAN+rVV10": 3.37, "HSE06+rVV10": 2.94, "rev-vdW-DF2": 2.98, "RPBE": 2.04}, {"member": "monolayer InSe", "r²SCAN+rVV10": 4.18, "HSE06+rVV10": 3.71, "rev-vdW-DF2": 3.78, "RPBE": 2.9}, {"member": "monolayer h-BN", "r²SCAN+rVV10": 1.29, "HSE06+rVV10": 0.99, "rev-vdW-DF2": 1.11, "RPBE": 0.48}]}]}